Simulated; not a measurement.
{"formula": "KNa2LiFe2Ti2Si8O24", "space_group": "Cc", "property": "effective masses", "method": {"name": "r²SCAN+U without spin–orbit coupling or phonons, as the bare bands' conductivity masses, averaged over each edge's carriers at 300 K", "program": "The DFT code and BoltzTraP2 26.3.1"}, "notes": ["A carrier's mass is the harmonic mean over directions.", "The distance to the next band is the least at one k-point, among the states within 0.1 eV of the edge.", "A density-of-states mass is that of one band with both spins which would hold as many carriers.", "The moments are held in their order, which a real crystal may have lost at 300 K. Another order, even of nearly the same energy, can halve or double a heavy mass.", "Values are capped at 50 mₑ. A heavier mass is only rough, and the interpolation's noise can make it far too light.", "These masses can depend strongly on the U, and with the same U two codes differed by a quarter in one of our tests. Real carriers in such a crystal may hop as small polarons, which are left out.", "Coordinates of k are in the reciprocal axes of the conventional cell.", "The remaining notes are on the crystal's structure and ground state.", "In our tests on oxides, the gap in r²SCAN with a U missed measured ones by 0.5 eV on average, and was about as often too wide as too narrow.", "r²SCAN+U can choose the wrong magnetic order, or give one to a crystal that really has none."], "caution": "Some of these results are doubtful; see the notes after them.", "values": {"electron_mass_mₑ": "over 50", "electron_masses_by_direction_mₑ": {"along c": "over 50", "normal to the bc plane": "over 50", "along b": "over 50"}, "electron_density_of_states_mass_mₑ": 22, "effective_density_of_conduction_states_at_300_K_per_cm3": 2.6e+21, "conduction_bottom_at": "near k = (0.41, 0, 0.34)", "distance_to_the_next_conduction_band_of_its_spin_eV": 0.0, "distance_to_the_conduction_bottom_of_the_other_spin_eV": 0.02, "hole_mass_mₑ": "over 50", "hole_masses_by_direction_mₑ": {"at 10° from c": "over 50", "along b": "over 50", "at 10° from the normal to the bc plane": "over 50"}, "hole_density_of_states_mass_mₑ": 17, "effective_density_of_valence_states_at_300_K_per_cm3": 1.8e+21, "valence_top_at": "zone-boundary point k = (1, 0, 0)", "distance_to_the_next_valence_band_of_its_spin_eV": 0.0, "distance_to_the_valence_top_of_the_other_spin_eV": 1.29}, "structure": {"cell": {"a": 16.48, "b": 12.517, "c": 9.996, "beta": 115.67}, "sites": [["K", "4a", 0.0001, 0.0801, -0.0001], ["Na", "4a", 0.2348, 0.2001, 0.4423], ["Na", "4a", 0.2599, 0.2983, 0.0469], ["Li", "4a", 0.496, 0.0651, 0.9909], ["Fe", "4a", 0.0885, 0.4407, 0.8651], ["Fe", "4a", 0.338, 0.1823, 0.8486], ["Ti", "4a", 0.1568, 0.3254, 0.6479], ["Ti", "4a", 0.4114, 0.052, 0.6358], ["Si", "4a", 0.0221, 0.2297, 0.3353], ["Si", "4a", 0.1052, 0.3502, 0.1708], ["Si", "4a", 0.143, 0.0955, 0.808], ["Si", "4a", 0.2294, 0.0264, 0.1402], ["Si", "4a", 0.2706, 0.4757, 0.3599], ["Si", "4a", 0.3534, 0.407, 0.6893], ["Si", "4a", 0.3936, 0.148, 0.3333], ["Si", "4a", 0.475, 0.2732, 0.1656], ["O", "4a", 0.0351, 0.1166, 0.7238], ["O", "4a", 0.0425, 0.4493, 0.178], ["O", "4a", 0.0438, 0.3243, 0.6773], ["O", "4a", 0.073, 0.2405, 0.2249], ["O", "4a", 0.104, 0.2135, 0.4993], ["O", "4a", 0.1106, 0.3301, 0.0182], ["O", "4a", 0.1284, 0.432, 0.5267], ["O", "4a", 0.1592, 0.0515, 0.9711], ["O", "4a", 0.1667, 0.0053, 0.2265], ["O", "4a", 0.2027, 0.1976, 0.816], ["O", "4a", 0.2097, 0.3682, 0.3001], ["O", "4a", 0.2097, 0.4204, 0.841], ["O", "4a", 0.2855, 0.3095, 0.6715], ["O", "4a", 0.2867, 0.1354, 0.2105], ["O", "4a", 0.2941, 0.0738, 0.6531], ["O", "4a", 0.3328, 0.4901, 0.2707], ["O", "4a", 0.3422, 0.4503, 0.5289], ["O", "4a", 0.3762, 0.051, 0.0084], ["O", "4a", 0.3911, 0.1666, 0.4915], ["O", "4a", 0.3929, 0.2902, 0.0074], ["O", "4a", 0.4308, 0.255, 0.2851], ["O", "4a", 0.4487, 0.0442, 0.3213], ["O", "4a", 0.4575, 0.1694, 0.816], ["O", "4a", 0.46, 0.3788, 0.7794]], "relaxed_in": "r²SCAN+U (U = 2.5 eV on Fe and 1.4 eV on Ti)", "starting_structure": "a measured one from the Crystallography Open Database"}, "ground_state": {"method": "r²SCAN+U", "program": "dft", "energy_above_hull_meV_per_atom": 0, "magnetic_order": "ferromagnetic", "kind_of_order_is_decided_in_this_method": false}, "notes_on_the_results": {"notes": ["The conduction band comes within 0.02 eV of its bottom at the zone-boundary point k = (1, 0, 0) too.", "Electrons, whose edge lies at a point near k = (0.41, 0, 0.34): 160 mₑ along c, 2200 normal to the bc plane and 3200 along b, with a harmonic mean of 430. Their band comes within 0.02 eV of that edge at the zone-boundary point k = (1, 0, 0), where the gap counts as direct. Their density-of-states mass, that of one band with both spins which would hold as many carriers as all their valleys do, is 21.9 mₑ. At the edge's own wavevector, the next band of its spin lies 0.01 eV higher. Among the states within 0.1 eV of the edge, that vertical distance falls to zero. The other spin's edge lies about 0.02 eV higher.", "Holes, whose edge lies at the zone-boundary point k = (1, 0, 0): 320 mₑ at 10° from c, 1700 along b and 1900 at 10° from the normal to the bc plane, with a harmonic mean of 710. Their density-of-states mass, that of one band with both spins which would hold as many carriers as all their valleys do, is 17.1 mₑ. At the edge's own wavevector, the next band of its spin lies 0.01 eV lower. Among the states within 0.1 eV of the edge, that vertical distance falls to zero. The other spin's edge lies about 1.29 eV lower.", "HSE06 puts the conduction bottom at zone-boundary point k = (0, 0, 0.5), so the electrons' masses may differ from these.", "HSE06 puts the valence top at zone-boundary point k = (0, 0, 0.5), so the holes' masses may differ from these.", "A check of the slopes at some points suggests that the interpolation makes the holes about 11% too heavy.", "The remaining notes are on the crystal's structure and ground state.", "The magnetic order is undecided, since the lowest states are too close to rank with confidence."], "on_the_method": {"known_error": "We have no test on magnets or on bands as narrow as its electrons' and holes', whose masses depend strongly on the functional and the U, and whose real carriers often hop as small polarons."}}, "run_times": {"this_property": ["r²SCAN+U single point with band energies, 7 runs (80 atoms, 48 k-points, spin-polarised): from 1.8 min (bands at 24 k-points) to 23 min (bands at 160 k-points) on 16 vCPUs, summing to 73 min.", "BoltzTraP2, band interpolation and Boltzmann transport (80 atoms, 12 bands, 24 irreducible k-points): 3 s on 4 vCPUs (Intel Xeon).", "Together these used 19 vCPU-hours."]}}